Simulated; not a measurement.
{"property": "adsorption energy", "adsorbate": "MoCl5", "adsorbate_name": "molybdenum pentachloride", "adsorbate_formula": "Cl5Mo", "surface": "amorphous SiO₂ with 4.1 OH per nm²", "series": ["Adsorption of compounds of Mo on amorphous SiO₂ with 4.1 OH per nm², changing the ligands", "Adsorption of the compounds MCl5 on amorphous SiO₂ with 4.1 OH per nm², changing the central atom M", "Adsorption of MoCl5 on hydroxylated amorphous oxides, changing the oxide", "Adsorption of MoCl5 on hydroxylated SiO₂, changing its form and face", "Adsorption of MoCl5 on the metals, nitrides and oxides that meet in selective deposition, changing the surface", "Adsorption of MoCl5 on amorphous SiO₂, changing how the surface is ended"], "definition": "The energy of the slab with one adsorbate, less those of the relaxed clean slab and the free adsorbate, so that a negative one means binding. It has no zero-point, thermal or spin–orbit term.", "method": "Plane-wave PAW DFT, with a dipole correction and Gaussian smearing of 0.01 eV, extrapolated to none. r²SCAN+rVV10 relaxed the slabs at a cutoff of 570 eV with the Γ point. rev-vdW-DF2, RPBE-D3, HSE06-D3 and ωB97M-V are self-consistent single points on those structures, at 510 eV (570 for ωB97M-V). D3 is the dftd3 library's, with zero damping for RPBE and Becke–Johnson damping for HSE06. The free adsorbate is in a box, at Γ. The DFT code's cutoffs are the middle of a smooth edge, and its single points have its search for lower electronic states. Its runs with the adsorbate are spin-polarised, with the total moment held.", "slab": "The slab was cut from a glass that the learned potential PET-MAD-S 1.6 quenched from the melt, and that r²SCAN+rVV10 relaxed to zero stress. Its lower part is held, and the cut bonds there are capped with H or OH. That potential chose which silanols to condense, and annealed the top, and r²SCAN+rVV10 then chose among several forms. Its cell has 60 O, 29 Si and 12 H, and one adsorbate on one side, which is 0.69 per nm².", "search": "The learned potential PET-MAD with D3 and another learned potential proposed poses from 208 starts and 72 further moves. DFT took a few steps in 10 trials, and went on to relax 4. The search was for the whole molecule, and didn't look for its reactions, whose products may lie much lower. Starts were put in contact, so a barrier may lie between the gas and a structure here.", "known_errors": "Against 14 measured energies of small molecules on hydroxylated silica, r²SCAN+rVV10 failed our check. It missed them by 0.51 eV on average (95% of their mean), mostly binding too strongly, and changes between like cases by 0.30 eV (326%). The other methods' errors in the energies were 83% in rev-vdW-DF2, 78% in RPBE-D3, 101% in HSE06-D3 and 93% in ωB97M-V. All but one of those cases set a powder against the best site of a small patch of glass, which has deep hollows and strained Si. They leave out additions across a Si–O bond, by a rule made after the first results. On quartz, the one crystal, r²SCAN+rVV10's error was 5%. None of those adsorbates had Cl or Mo. In 76 adsorptions of molecules on silicon and, less often, its oxide and nitride, mostly weak ones, the mean differences from our values corrected to CCSD(T) were 8% (0.05 eV) for r²SCAN+rVV10, 10% for rev-vdW-DF2, 12% for ωB97M-V, 15% for RPBE-D3 and 17% for HSE06-D3. In 70 random cases, two searches that were at least as thorough as this one differed by over 0.05 eV in five (by up to 1.2 eV, or about 50%), and in a sixth only one of them found a minimum with the molecule whole. So a lower structure is missed in a few per cent or more. In 25 cases, 1.3 to 2 times the area moved the energy by 0.02 eV on average (1%), and 0.19 at most. In 27 cases on nine crystalline faces, a slab half as thick again moved it by 0.01 eV on average (1%) and 0.08 at most, but on rutile TiO₂(110) the thickness moved it by up to 0.3 eV (12%). ", "notes": ["This is one patch of 1.5 nm² of one glass, whose sites differ from each other and from other patches'. It has strained small rings, and hollows about 5 Å deep.", "The energies here count from a higher, metastable form."], "adsorption_energy_eV": {"r²SCAN+rVV10": -1.03, "rev-vdW-DF2": -0.86, "RPBE-D3": -0.81, "HSE06-D3": -1.05, "ωB97M-V": -0.98}, "agreement": "The 5 functionals agree on the sign. They span 0.24 eV, or 23% of r²SCAN+rVV10's value.", "log10_of_the_desorption_rate_per_s": {"about": "Only an estimate, which takes the binding energy for the barrier. Its prefactor of 1e16 per second is assumed, and could be off by two or three powers of ten. Each 0.1 eV of error in the energy is about another, and r²SCAN+rVV10 mostly binds too strongly, so the true rate is probably higher, and may lie outside the range. A reaction may come first.", "150 °C": {"r²SCAN+rVV10": 4, "range_over_the_functionals": [3, 6]}, "300 °C": {"r²SCAN+rVV10": 7, "range_over_the_functionals": [7, 9]}}, "in_r²SCAN+rVV10": {"geometry": {"about": "A bond here is a distance within 0.4 Å of the sum of two covalent radii, or 0.3 Å with H.", "binding": "Its Mo is bonded to 1 O of the surface. It accepts 3 hydrogen bonds.", "bonds_to_the_surface": {"adsorbate Mo (which had bonds to 5 Cl) to surface O (which had bonds to 1 H and 1 Si)": {"ang": [2.23], "bond_index_ICOBI": [0.28]}}, "hydrogen_bonds_ang": [{"surface O–H···Cl": 2.18}, {"surface O–H···Cl": 2.43}, {"surface O–H···Cl": 2.55}], "height_of_its_lowest_Cl_over_the_outermost_O_ang": 1.74, "its_most_changed_bonds_free_and_adsorbed_ang": {"Mo–Cl": [[2.235, 2.36], [2.235, 2.301], [2.306, 2.248], [2.307, 2.352]]}, "largest_move_in_the_slab_but_for_H_ang": {"O": 0.37}, "shortest_distance_to_its_periodic_images_ang": 7.63}, "parts_of_the_energy_eV": {"straining_the_slab": 0.33, "straining_the_adsorbate": 0.52, "joining_the_two_in_those_shapes": -1.88}, "rVV10's_term_within_the_whole_eV": -0.32, "bader_charges_e": {"net_on_the_adsorbate's_atoms": -0.04, "at_its_closest_bonds_before_and_after": {"adsorbate Mo (which had bonds to 5 Cl)": [2.08, 2.18], "surface O (which had bonds to 1 H and 1 Si)": [-1.49, -1.48]}}, "dipole_of_the_free_adsorbate_debye": 0.6, "shift_of_the_vacuum_level_on_adsorption_eV": 0.16, "moments_muB": {"free_adsorbate": 1.0, "clean_slab": 0.0, "slab_with_the_adsorbate": 1.0, "of_which_on_the_adsorbate_by_hirshfeld": 0.97}, "vibrations": {"about": "Harmonic and unscaled. The slab is fixed but for atoms bonded to the adsorbate (unless 6.5 or more times as heavy as their partner), so some modes are partly the slab's. The zero-point change is with all of it fixed. The adsorbed list has only modes with over 12% of their kinetic energy on the adsorbate, so it may lack the Mo–O stretching against the surface, in which mostly the slab's lighter atom moves. Modes against the surface are rough, and those under 100 cm⁻¹ aren't listed.", "free_per_cm": [442, 415, 394, 383, 321, 184, 177, 175, 147, 123], "adsorbed_per_cm": [409, 396, 372, 337, 325, 287, 190, 184, 181, 158, 151, 119, 102], "change_of_zero_point_energy_on_adsorption_eV": 0.02}, "other_relaxed_structures": [{"binding": "Its Mo is bonded to 1 O of the surface. It accepts 1 hydrogen bond.", "closest_bonds": ["adsorbate Mo (which had bonds to 5 Cl) to surface O (which had bonds to 1 H and 1 Si), 2.26 Å"], "energy_from_the_same_zero_eV": -1.03}, {"binding": "No atom of it is within bonding distance of the surface. It accepts 2 hydrogen bonds.", "energy_from_the_same_zero_eV": -0.88}], "structure": {"about": "In Å, from the slab's nearest atom, with z along the outward normal.", "cell_ang": [[12.048, 0.0, 0.0], [-0.184, 12.041, 0.0], [0.0, 0.0, 32.0]], "adsorbate": ["Mo -0.15 -3.00 1.66", "Cl -0.61 -0.71 1.97", "Cl -2.35 -3.42 1.43", "Cl 2.08 -2.40 1.20", "Cl 0.14 -3.27 3.86", "Cl 0.38 -5.20 1.23"], "nearest_atoms_of_the_slab": ["H 0.00 0.00 0.00", "O -0.29 -2.64 -0.54", "H 3.25 -4.05 -0.14", "H 3.05 -0.48 -0.17", "H -0.06 -1.68 -0.78", "O 0.28 -0.23 -0.91", "O 1.03 -4.55 -1.87", "O 3.63 -0.29 -0.91", "O 3.48 -4.72 -0.80", "O -1.51 -4.69 -1.69", "Si -0.31 -3.64 -1.83", "H 0.50 -6.90 -1.93", "O -0.40 -7.17 -1.72"]}}, "orbital_levels_from_the_vacuum_eV": {"about": "A thin slab's edges differ from a thick crystal's, and may be those of either face. An empty level within 1.2 eV of the vacuum is left out.", "r²SCAN+rVV10": {"clean_slab_over_the_whole_zone": {"highest_filled": -8.15, "lowest_empty": -1.94}, "free_adsorbate": {"highest_filled": -6.44, "lowest_empty": -5.95}, "with_the_adsorbate_on_the_mesh": {"highest_filled": -6.72, "lowest_empty": -6.17, "shares_of_those_on_the_adsorbate": [0.96, 0.98]}}, "HSE06": {"clean_slab_over_the_whole_zone": {"highest_filled": -9.09, "lowest_empty": -1.75}, "free_adsorbate": {"highest_filled": -7.36, "lowest_empty": -5.7}, "with_the_adsorbate_on_the_mesh": {"highest_filled": -7.64, "lowest_empty": -5.92, "shares_of_those_on_the_adsorbate": [0.96, 0.98]}}}, "runs_below": "They are those on the slab with its adsorbate, and any that ran out of memory. The references' had like inputs, and are left out with their warnings. The first steps were stopped after six on purpose, which the DFT code can call a failure.", "run_times": ["relaxations with a learned potential, and not DFT, 2 runs (107 atoms): 3 to 40 s each on one shared H100.", "anneals by molecular dynamics, and relaxations with a learned potential, and not DFT (107 atoms): 38 s on one shared H100.", "search for poses with the learned potential PET-MAD-S 1.6.0 and D3 (107 atoms): 1,099 s on 16 vCPUs (Intel Xeon).", "r²SCAN+rVV10 first steps from several poses in the DFT code, 3 runs (107 atoms): 192 to 614 s each on 8 vCPUs (AMD EPYC).", "r²SCAN+rVV10 relaxation, 4 runs (107 atoms): 56 to 192 s each on 8 vCPUs (AMD EPYC).", "r²SCAN+rVV10 forces at displaced structures, for vibrations, in the DFT code (107 atoms): 2,520 s on 8 vCPUs (AMD EPYC).", "r²SCAN+rVV10 single point, 3 runs (107 atoms): 264 to 579 s each on 8 vCPUs (AMD EPYC).", "rev-vdW-DF2 and RPBE single points (107 atoms): 201 s on 8 vCPUs (AMD EPYC).", "HSE06 single point (107 atoms): 39 s on one H200.", "ωB97M-V single point (107 atoms): 94 s on one H200."]}